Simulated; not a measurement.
{"what": "the Mo 3d, Al 2p and O 1s XPS lines at a defect", "defect": "H in place of O", "place": "1.0 Å from the electrode's outer plane at interface 1", "stack": "amorphous Al₂O₃ between Mo(110) electrodes with 6.2 more O per nm²", "series": ["XPS lines: Impurities in place of O at interface 1, in a stack of amorphous Al₂O₃ between Mo(110) electrodes with 6.2 more O per nm², by the element", "XPS lines: H in place of O at the interface, for amorphous Al₂O₃ between electrodes, by the electrode"], "model": "The clean cell has 259 atoms and an area of 112 Å², with sides of 10.3 and 10.9 Å. It repeats the electrode and the oxide with no vacuum, so it's a shorted capacitor with two interfaces, whose outer planes of metal are 19.3 Å apart. The electrode is 5 atomic planes of bcc Mo(110). It has r²SCAN's lattice. The oxide has 7 O atoms beyond its formula for each interface. So thin a glass lies partly in layers along the electrodes. The learned potential PET-MAD melted the oxide and cooled it over 19 ps to its bulk's density, with springs that kept the electrode whole and the layers from mixing. r²SCAN took one of 3 such stacks, in which less space charge was frozen than in the lowest, tried 14 local disturbances on it (none of the last round lowered it by over 0.06 eV), and relaxed its atoms and period. It is one model, and a real interface has many structures. A barrier comes from a straight line through the oxide's inner potentials, extended towards the metal, though in a glass they can bend. ", "method": "XPS binding energies by ΔSCF in VASP 6.6.1, with plane waves to 420 eV and PAW potentials, in the meta-GGA r²SCAN, the meta-GGA LAK and the GGA PBEsol, each self-consistent. A binding energy is the total energy with one core electron taken from one atom, less the ground state's, with the atoms held. The valence electrons relax about the hole. The hole is spherical and has no spin, and the other core electrons are frozen, so there are no multiplets, spin–orbit splittings, satellites or widths. The structures were relaxed beforehand in our DFT code's r²SCAN. The runs have the one k-point (¼, ¼, 0), 0.2 eV of Gaussian smearing and no spin. The electron goes to the Fermi level, so the cell stays neutral. The hole's periodic images are removed by this study's own model of a Gaussian charge between grounded plates, with the oxide's calculated optical permittivity. The metal's electrons screen the hole, partly on its own atom, whose gain is counted in the bands within about 1 eV of the Fermi level. Holes are made only in the metal and within about 5.5 Å of it, since in so small a cell a further one and its images can pull the oxide's conduction band down to the Fermi level. The defect has the lowest form that a search found near its site, from starts that were built by rule or proposed by learned potentials. It's named as it was built, and its bonds show what it became. Only a few of the added and near atoms have a hole. Most near ones were picked for a bond to an added atom or for the largest change of their potential in our DFT code, so they aren't typical. The Fermi level sets its charge. Its own images are removed by that model too, with the static permittivity and a charge that is fitted to the far atoms' levels. The PAW files are Al_GW, H, Mo_sv and O. Where mixing didn't settle, a run went on by direct minimisation, and any error from FEXCP is that first try's.", "known_errors": "Against measurements, this study's HSE06 values (r²SCAN's at metals) were off on average by 0.32 eV (28.4%) in 55 shifts of atoms at interfaces or defects (with the right sign in 50 of the 51 of 0.3 eV or more), 0.33 eV (12.1%) in 16 shifts between layers (with the right sign in 16 of the 16 of 0.3 eV or more) and 0.42 eV (42% of a typical shift of 1 eV) in 38 lines counted from another element's or from a metal's Fermi level. Our marks are 25% with nine right signs in ten for each of the first two groups, and 0.5 eV for the third. By those, the first misses. Without GeO₂'s values, whose miss led us to change Ge's PAW file, the first group was 0.29 eV (26.6%) off, and the first misses. 49 more measured values have no calculated one. A measured peak's assignment to a bonding is itself often inferred, and some were measured on another shell, as Ga's and Ge's 3d. Of the shifts in the first two groups, O's 12 were 0.50 eV (32.1%) off. As a test of the frozen core, HSE06's shifts between gas molecules were set against all-electron ΔSCF in PySCF: Mo 3d was, in one shift, 0.33 eV (7%) too large; Al 2p was, on average over 2 shifts, 0.15 eV (12%) off; O 1s was, on average over 15 shifts, 0.02 eV (1%) off. The oxide's binding energies include this model's interface dipole, and are probably too high: against 18 measurements, such stacks' barriers for electrons in our DFT code's HSE06 were 0.8 eV off on average (25%) with oxidised interfaces and 1.3 eV (42%) with stoichiometric ones, mostly too low. In r²SCAN, in two stacks on Ru, a 4 × 4 mesh of k-points lowered the metal's line by 0.12 to 0.13 eV, which can be most of a metal atom's shift, and six of the oxide's by up to 0.06 eV (6% of a shift of 1 eV). In four stacks, twice the area moved eight of the oxide's lines by −0.07 to +0.12 eV. It raised most those whose hole draws part of an electron into the oxide, as happens where the barrier is low. ", "conventions": "A shift is positive where the binding energy is higher, and counts from a layer's mean line in the clean stack: Mo 3d from that of the electrode and Al 2p and O 1s from that of the amorphous Al₂O₃. A mean line is that of the layer's regular inner atoms, with their mean initial state and the mean screening of up to three of them. In the oxide they are those 3 to 5.5 Å from the metal, which screens them more than it would a thick film, and so unevenly that this zero is uncertain by a few tenths of an eV. A shift's initial-state part is that of the core's Kohn–Sham level in the ground state, and its final-state part is the rest, which comes from how the hole is screened. Each binding energy is calculated as a difference from the same line in a gas, and put on an absolute scale by the measured Mo 3d₅/₂ at 233.9 eV in Mo(C₅H₅)₂H₂ (as given in Wiebelhaus, Inorg. Chem.), Al 2p at 79.33 eV in Al(C₅H₇O₂)₃ (as given in Schaaf, Lawrence Berkeley Laboratory preprint LBL-4176, 1975, on an old scale that is probably about 0.2 eV low) and O 1s at 539.9 eV in H₂O (as given in Huang, J. Chem. Theory Comput., 20, 7990, 2024). A shift uses no measured value. Bader charges are our DFT code's, in r²SCAN, without the hole. Atoms keep their numbers in the clean stack. A depth counts from the plane that divides two layers, which an interface's own atoms can lie on either side of. Added atoms follow the last. A change is an atom's binding energy with the defect, less its own in the clean stack. Places in Å count from the defect's centre, with z across the layers.", "mean_lines_of_the_clean_stack": [{"line": "Mo 3d", "layer": "electrode", "inner_atoms": 16, "of_which_a_hole_counts_in_the_mean": 1, "shift_eV": "the zero", "Mo 3d₅/₂ binding energy from the Fermi level, eV": {"r²SCAN": 228.07, "LAK": 228.12, "PBEsol": 228.13}, "standard_deviation_of_their_initial_state_shifts_in_PBEsol_eV": 0.01}, {"line": "Al 2p", "layer": "amorphous Al₂O₃", "inner_atoms": 22, "of_which_a_hole_counts_in_the_mean": 3, "shift_eV": "the zero", "Al 2p binding energy from the Fermi level, eV": {"r²SCAN": 75.41, "LAK": 75.43, "PBEsol": 75.36}, "standard_deviation_of_their_initial_state_shifts_in_PBEsol_eV": 0.25, "part of the line that is screening by the other layers, in the continuum model, eV": -0.49}, {"line": "O 1s", "layer": "amorphous Al₂O₃", "inner_atoms": 34, "of_which_a_hole_counts_in_the_mean": 3, "shift_eV": "the zero", "O 1s binding energy from the Fermi level, eV": {"r²SCAN": 531.95, "LAK": 531.96, "PBEsol": 531.96}, "standard_deviation_of_their_initial_state_shifts_in_PBEsol_eV": 0.45, "part of the line that is screening by the other layers, in the continuum model, eV": -0.55}], "the_same_atoms_in_the_clean_stack": [{"atom": "Mo71", "place": "in the electrode's outer plane at interface 1", "bonds_angstrom": {"O150": 2.061, "O247": 2.344, "Mo54": 2.575, "Mo51": 2.632, "Mo75": 2.679, "Mo65": 2.688, "Mo80": 2.81, "Mo49": 2.981, "Mo58": 3.17, "Mo67": 3.202, "Mo68": 3.226}, "bader_charge": 0.43, "Mo 3d shift, eV": {"r²SCAN": 0.05, "LAK": 0.04, "PBEsol": 0.05}, "parts_of_PBEsol's_shift_eV": {"initial_state": 0.12, "final_state": -0.07}, "Mo 3d₅/₂ binding energy from the Fermi level, eV": {"r²SCAN": 228.12, "LAK": 228.15, "PBEsol": 228.18}}, {"atom": "Mo75", "place": "in the electrode's outer plane at interface 1", "bonds_angstrom": {"O250": 2.087, "O150": 2.227, "Mo68": 2.594, "Mo58": 2.601, "Mo71": 2.679, "Mo55": 2.82, "Mo51": 3.066, "Mo62": 3.264}, "bader_charge": 0.51, "Mo 3d shift, eV": {"r²SCAN": 0.24, "LAK": 0.22, "PBEsol": 0.23}, "parts_of_PBEsol's_shift_eV": {"initial_state": 0.33, "final_state": -0.1}, "Mo 3d₅/₂ binding energy from the Fermi level, eV": {"r²SCAN": 228.31, "LAK": 228.33, "PBEsol": 228.36}}, {"atom": "Al113", "place": "2.5 Å into the amorphous Al₂O₃ from the electrode's outer plane at interface 1", "bonds_angstrom": {"O214": 1.802, "O97": 1.835, "O227": 1.843, "O251": 1.884, "O150": 2.048}, "bader_charge": 2.56, "Al 2p shift, eV": {"r²SCAN": -0.81, "LAK": -0.84, "PBEsol": -0.75}, "parts_of_PBEsol's_shift_eV": {"initial_state": -0.17, "final_state": -0.58}, "Al 2p binding energy from the Fermi level, eV": {"r²SCAN": 74.6, "LAK": 74.59, "PBEsol": 74.61}, "its_gain_of_electrons_with_the_hole_in_r²SCAN": 0.08}, {"atom": "O227", "place": "3.2 Å into the amorphous Al₂O₃ from the electrode's outer plane at interface 1", "bonds_angstrom": {"Al225": 1.723, "Al113": 1.843, "Al222": 1.894}, "bond_angles_degrees": [95, 120, 143], "bader_charge": -1.71, "O 1s shift, eV": {"r²SCAN": -0.6, "LAK": -0.63, "PBEsol": -0.55}, "parts_of_PBEsol's_shift_eV": {"initial_state": -0.48, "final_state": -0.07}, "O 1s binding energy from the Fermi level, eV": {"r²SCAN": 531.35, "LAK": 531.34, "PBEsol": 531.41}, "its_gain_of_electrons_with_the_hole_in_r²SCAN": 0.0}], "with_the_defect": [{"place": "1.0 Å outside the electrode's outer plane at interface 1", "new_bonds_angstrom": {"Mo70–H260": 1.97, "Mo71–H260": 1.89, "Mo75–H260": 2.13}, "broken_bonds_angstrom": {"Mo71–O247": 2.66, "Mo80–O165": 3.03}, "atoms_with_a_hole": [{"atom": "Mo71", "which": "bonded to the added H", "place": "in the electrode's outer plane at interface 1", "bonds_angstrom": {"H260": 1.891, "Mo54": 2.618, "Mo51": 2.675, "Mo65": 2.761, "Mo80": 2.764, "Mo49": 3.092, "Mo58": 3.099, "Mo68": 3.188, "Mo67": 3.194}, "bader_charge": 0.18, "Mo 3d shift, eV": {"r²SCAN": -0.07, "LAK": -0.07, "PBEsol": -0.09}, "parts_of_PBEsol's_shift_eV": {"initial_state": 0.0, "final_state": -0.09}, "Mo 3d₅/₂ binding energy from the Fermi level, eV": {"r²SCAN": 227.99, "LAK": 228.05, "PBEsol": 228.03}, "change_eV": {"r²SCAN": -0.12, "LAK": -0.1, "PBEsol": -0.14}, "parts_of_PBEsol's_change_eV": {"initial_state": -0.12, "final_state": -0.02}}, {"atom": "Mo75", "which": "bonded to the added H", "place": "in the electrode's outer plane at interface 1", "bonds_angstrom": {"O250": 2.081, "H260": 2.132, "Mo68": 2.58, "Mo58": 2.591, "Mo55": 2.623, "Mo51": 3.044, "Mo62": 3.133, "Mo72": 3.198}, "bader_charge": 0.37, "Mo 3d shift, eV": {"r²SCAN": 0.03, "LAK": 0.02, "PBEsol": 0.02}, "parts_of_PBEsol's_shift_eV": {"initial_state": 0.09, "final_state": -0.07}, "Mo 3d₅/₂ binding energy from the Fermi level, eV": {"r²SCAN": 228.1, "LAK": 228.14, "PBEsol": 228.15}, "change_eV": {"r²SCAN": -0.21, "LAK": -0.19, "PBEsol": -0.21}, "parts_of_PBEsol's_change_eV": {"initial_state": -0.24, "final_state": 0.03}}, {"atom": "Al113", "which": "2.6 Å from the defect's centre", "place": "2.5 Å into the amorphous Al₂O₃ from the electrode's outer plane at interface 1", "bonds_angstrom": {"O97": 1.771, "O214": 1.822, "O227": 1.846, "O251": 1.876}, "bader_charge": 2.48, "Al 2p shift, eV": {"r²SCAN": -0.98, "LAK": -1.02, "PBEsol": -0.89}, "parts_of_PBEsol's_shift_eV": {"initial_state": -0.12, "final_state": -0.77}, "Al 2p binding energy from the Fermi level, eV": {"r²SCAN": 74.43, "LAK": 74.42, "PBEsol": 74.48}, "its_gain_of_electrons_with_the_hole_in_r²SCAN": 0.08, "change_eV": {"r²SCAN": -0.16, "LAK": -0.18, "PBEsol": -0.14}, "parts_of_PBEsol's_change_eV": {"initial_state": 0.05, "final_state": -0.19}}, {"atom": "O227", "which": "2.8 Å from the defect's centre", "place": "3.1 Å into the amorphous Al₂O₃ from the electrode's outer plane at interface 1", "bonds_angstrom": {"Al225": 1.743, "Al113": 1.846, "Al222": 1.928}, "bond_angles_degrees": [97, 120, 136], "bader_charge": -1.72, "O 1s shift, eV": {"r²SCAN": -0.56, "LAK": -0.59, "PBEsol": -0.53}, "parts_of_PBEsol's_shift_eV": {"initial_state": -0.2, "final_state": -0.33}, "O 1s binding energy from the Fermi level, eV": {"r²SCAN": 531.39, "LAK": 531.37, "PBEsol": 531.43}, "its_gain_of_electrons_with_the_hole_in_r²SCAN": -0.01, "change_eV": {"r²SCAN": 0.04, "LAK": 0.03, "PBEsol": 0.02}, "parts_of_PBEsol's_change_eV": {"initial_state": 0.29, "final_state": -0.27}}], "near_atoms_angstrom": {"H260": [0.0, 0.0, 0.0], "Mo71": [-1.06, 1.08, -1.13], "Mo70": [1.61, 0.43, -1.06], "Mo75": [-0.84, -1.59, -1.15], "Al113": [0.61, 2.05, 1.44], "O250": [0.23, -2.56, 0.35], "O252": [2.61, -0.85, 0.29], "O227": [-1.06, 1.52, 2.06], "O251": [2.12, 1.96, 0.34], "O109": [-0.99, -1.25, 2.57], "O214": [1.2, 0.89, 2.72], "Mo74": [1.83, -2.37, -1.04], "Al161": [0.23, -2.48, 2.11], "Mo58": [0.36, -0.66, -3.26], "Al222": [-0.42, 0.28, 3.38], "O215": [-3.47, -0.4, 1.01], "Mo67": [1.34, 3.18, -1.14]}, "PBEsol's initial-state changes of the near atoms' lines, with no hole, eV": {"Mo71 3d": -0.12, "Mo70 3d": -0.13, "Mo75 3d": -0.24, "Al113 2p": 0.05, "O250 1s": -0.16, "O252 1s": 0.01, "O227 1s": 0.29, "O251 1s": 0.09, "O109 1s": -0.02, "O214 1s": 0.13, "Mo74 3d": 0.07, "Al161 2p": -0.03, "Mo58 3d": 0.0, "Al222 2p": 0.07, "O215 1s": -0.02, "Mo67 3d": -0.01}}], "agreement_of_the_functionals_on_the_changes": {"margin": 0.1, "all methods": {"on_each_atom's_sign": {"agree": 2, "disagree": 0, "too_close_to_tell": 2}, "on_each_pair's_order": {"agree": 3, "disagree": 0, "too_close_to_tell": 3}}, "LAK against r²SCAN": {"on_each_atom's_sign": {"agree": 2, "disagree": 0, "too_close_to_tell": 2}, "on_each_pair's_order": {"agree": 3, "disagree": 0, "too_close_to_tell": 3}, "mean_difference": 0.0025, "mean_absolute_difference_as_percent_of_the_mean_size": 13.2, "mean_absolute_difference_in_changes_between_atoms_as_percent_of_their_mean_size": 19.0}, "PBEsol against r²SCAN": {"on_each_atom's_sign": {"agree": 3, "disagree": 0, "too_close_to_tell": 1}, "on_each_pair's_order": {"agree": 3, "disagree": 0, "too_close_to_tell": 3}, "mean_difference": -0.005, "mean_absolute_difference_as_percent_of_the_mean_size": 11.3, "mean_absolute_difference_in_changes_between_atoms_as_percent_of_their_mean_size": 17.7}}, "median minutes for one hole on 32 CPUs, with each functional starting from the last one's orbitals": {"PBEsol": 8.7, "r²SCAN": 5.0, "LAK": 4.8}, "run_times": ["single points of the ground state in VASP, in PBEsol, then r²SCAN, then LAK, 2 runs (259 atoms): 910 to 1,248 s each on 32 vCPUs (AMD EPYC, Intel Xeon).", "single points with a core hole in VASP, in PBEsol, then r²SCAN, then LAK, 15 runs (259 atoms): 802 to 2,016 s each on 32 vCPUs (AMD EPYC, Intel Xeon)."]}